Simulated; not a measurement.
{"title": "A matched pair for the selective deposition of Mo: MoO₂Br₂, with SiMe₃(NMe₂) as the inhibitor, on TiN(100) and on SiO₂", "precursor": "MoO₂Br₂ [dibromodioxomolybdenum]", "inhibitor": "SiMe₃(NMe₂) [(dimethylamino)trimethylsilane]", "co-reactant": "H₂ [hydrogen]", "series": ["Selective deposition: each precursor, after SiMe₃(NMe₂) [(dimethylamino)trimethylsilane], on two surfaces. The first is bare TiN(100), and the second is amorphous SiO₂ with 4.1 OH per nm²", "Selective deposition: MoO₂Br₂ [dibromodioxomolybdenum], after each inhibitor, on two surfaces. The first is bare TiN(100), and the second is amorphous SiO₂ with 4.1 OH per nm²"], "method": "Plane-wave PAW DFT, on periodic slabs. Learned potentials quenched any glass and proposed the poses and paths, and r²SCAN+rVV10 refined the lowest, so it gives the structures, bond lengths and charges. The other functionals' energies are single points on those structures, with hybrids only where the slab has a gap. A lower pose or path may exist, and only a few sorts of first reaction were searched. On a layer those were up to three sorts at what is left of the surface, and one attack on the inhibitor.", "known_errors": "Such calculations failed our test of whether they predict a measured selectivity. A kinetic rule, which we fixed beforehand, turned their energies into a call of growth on one surface, on the other, or with no selectivity. It was right for 22 of 50 published cases (44%), where always saying “no selectivity” is right for 25. Of the 25 selective cases it got 6 and had 3 backwards, and it called 9 of the other 25 selective. Where all the functionals agreed it was right for 19 of 38. On 24 further cases it got 11, as does that same guess. This tests the slabs, the energies and that rule together, and says nothing of any one energy's accuracy. The simpler comparisons of rates that are given here weren't tested themselves, and neither they nor the methods' agreement should be read as a forecast of whether or where a film grows. Each surface is one small, ideal patch, which is taken to stay as it is. A rate is that of the most reactive site that was found, however scarce, so a face with few such sites can seem as reactive as one with many. Steps, grain boundaries, dirt, later reactions, the precursor's decomposition in the gas and the growth of nuclei are left out, so a ratio of first steps' rates isn't a film's selectivity. This method's transition states missed our check against measurements: r²SCAN+rVV10 put 18 of 19, mostly of small molecules on silicon and metals, lower against the gas than experiments do, and was off by 0.38 eV on average (76% of their mean size, or 3.7 decades in a rate at 250 °C), and rev-vdW-DF2 by 0.30 eV (59%). A second check judged r²SCAN+rVV10's mean errors by pass marks that we fixed beforehand. Its measurements are mostly of small molecules, and its desorptions mostly of weakly bound ones, near 200 K. The 55 free-energy barriers to desorption from metals were 22% off, mostly too high, which passes, but is no better than guessing one value for all (rev-vdW-DF2 was 30% off, mostly too low, and misses). Without Au and Ag r²SCAN+rVV10's error is 32%, which would miss. The 31 on bare oxides and graphite were 18% off, which passes (rev-vdW-DF2 was 29% off, and misses). The 20 prefactors of desorption were 1.5 decades off, mostly too high, which only just passes, but is no better than guessing one value for all. The 16 free-energy barriers to a first reaction on metals were 26% off, mostly too low, which misses (rev-vdW-DF2 was 26% off, mostly too low, and misses). The 14 free-energy barriers to a layer's decomposition on metals were 51% off, mostly too high, which misses, and is no better than guessing one value for all (rev-vdW-DF2 was 50% off, and misses). The worst was four times too high, in a perfect layer that left its fragments no free site, and 3 more layers gave no value. The 10 chances that a precursor reacts at a collision were 4.2 decades off, too high in 8, which misses, and is no better than guessing one value for all (rev-vdW-DF2 was 4.0 decades off, too high in 8, and misses). About half of those references are our estimates from the dose that saturates a face, whereas the calculation is for its best site. The 12 chances that H₂ or CH₄ reacts at a collision with a metal were 1.6 decades off, too high in 12, which passes (rev-vdW-DF2 was 1.0 decades off, too high in 10, and passes). The 43 full layers' densities were 27% off, which misses. On metals the outcome was right for 42 of 43 molecules that react on heating, and 18 of 27 that leave whole, which misses. Another 5 of its slowest cases hadn't ended. No rate was checked for a precursor of Mo, Ru or Hf, on a native oxide, or for any precursor on a layer. The SiO₂ slab isn't in its lowest form. The values here count from the slab as it was prepared, unless they say otherwise.", "definitions": "Energies are electronic ones, in eV, with no zero-point term. A binding energy, a top and a reaction energy count from the surface and the molecule apart, and are negative where they lie lower. A reaction's top is its highest saddle, or what stands in for one, and its products may lie higher still. Its barrier is that top above the whole molecule's bound state, as it's given. No barrier was searched between that state and the gas or a path's start, so the desorption barrier is taken as the binding's size. A reaction's values are those of the site where its path was followed, and its product may lie lower at another. A table of the fastest reaction's rates takes each method's own fastest at each temperature. But on a layer each reaction's way in from the gas was followed too, and gives the top where it's the harder step. A layer's loss counts from the intact layer, with any co-reactant apart. It's that of one of the better-held molecules, so a weaker one may go sooner, and the last ones later. A method that has no value for it is given r²SCAN+rVV10's in the fates. Those and the uptakes are a freshly dosed layer's, before any co-reactant. A star marks what is bound to the surface, and ·H a molecule or ligand that has taken up a hydrogen.", "rates": {"about": "Rates are by transition-state theory, from each named method's energies on r²SCAN+rVV10's structures, with a value for each temperature. The spread is the range of the methods' logarithms. rev-vdW-DF2 and optB88-vdW are close kin, so their agreement shows little. Gases are ideal, with their translation, rigid rotation, symmetry number and spin. Calculated vibrations are r²SCAN+rVV10's harmonic ones, of the whole molecule and of the surface's light atoms that it engages. A small imaginary one counts as real, and any under 50 cm⁻¹ is raised to that. Vibrations from the clean face are r²SCAN+rVV10's harmonic ones for the same sort of state without the inhibitor, so they leave out any entropy that crowding takes. Estimated vibrations come from a rule of ours, which turns a gas's rigid motions into soft vibrations and is fitted to calculated ones, so their prefactors are only typical ones. On 919 calculated states, most of them outside that fit, it misses the free energy's thermal part by 12% on average (about 13-fold in a rate at 280 °C), and by far more with bulky ligands, so it's shifted to match a like calculated state where there is one. Every site is taken to cover 0.2 nm², to match the calculated one, to ignore its neighbours and to trap each molecule that strikes it while it's empty. Desorption follows from that by detailed balance. “At once” marks a constant over kT/h, about 10¹³ s⁻¹, where this theory fails and no spread is given. A reaction's rate is how fast an unreacted site is converted for good, if that were its only reaction. A product can fall back until its by-product leaves, or until a further step uses it up, which is assumed to take a second. Only the time that a site spends unreacted is counted, so a rate can exceed that step's. A layer's group that leaves as a molecule counts as lost only once it's in the gas. An H atom that splits off an arriving molecule on a metal is assumed not to return. The rate includes the wait for a molecule, so it can't exceed the collisions, and methods that all reach that limit may still differ on the barrier. Tunnelling, other conformers and a weakly bound molecule's free gliding are left out, so the spread isn't the whole error. These are single steps on an ideal face, and not rates of growth.", "celsius": [250, 400, 550], "pressures_Pa": {"precursor": 10, "inhibitor": 100, "co-reactant": 100}}, "surfaces": {"TiN(100)": {"is": "bare TiN(100)", "work_function_eV": {"r²SCAN+rVV10": 2.79}}, "SiO₂": {"is": "amorphous SiO₂ with 4.1 OH per nm²", "note": "This is one patch of 1.5 nm² of one glass, whose sites differ from each other and from other patches'. It has strained small rings, and hollows about 5 Å deep.", "slab's_band_edges_from_the_vacuum_eV": {"r²SCAN+rVV10": {"highest_filled": -8.15, "lowest_empty": -1.93}, "HSE06-D3(BJ)": {"highest_filled": -9.09, "lowest_empty": -1.75}}}}, "precursor_on_the_clean_surfaces": {"TiN(100)": {"cell": "1.16 nm², 104 atoms before the gas, 3×3 k-points and 540 eV", "whole_molecule": {"held_by": "2 bonds between its O and the face's Ti, 1 bond between its Mo and the face's N and 2 bonds between its Br and the face's Ti", "shortest_distances_Å": {"its O to the face's Ti": 1.9, "its Mo to the face's N": 2.03, "its Br to the face's Ti": 2.62}, "its_most_stretched_bond": "Mo–Br, by 12%", "bader_charge_of_the_bound_molecule_e": -1.55, "binding_energy_eV": {"r²SCAN+rVV10": -4.87, "rev-vdW-DF2": -4.15, "optB88-vdW": -4.35, "spread": "0.72 eV (15%)"}, "vibrations": "calculated", "desorption": {"log10_prefactor_per_second_at_400_C": 18.5, "log10_rate_constant_per_second": {"r²SCAN+rVV10": [-27.2, -17.0, -10.6], "rev-vdW-DF2": [-20.3, -11.6, -6.2], "optB88-vdW": [-22.2, -13.1, -7.4], "spread": [6.9, 5.4, 4.4]}}}, "fastest_reaction_by_r²SCAN+rVV10_at_400_C": {"equation": "MoO₂Br₂ → MoO₂Br* + Br*", "doubts": ["Some of these results are doubtful; see the notes after them."], "sort": "scission of its Mo–Br bond", "lengths_at_its_top_Å": {"Mo–Br, parting": 4.06}, "bader_charge_of_the_gas's_atoms_at_its_end_e": -1.63, "barrier_eV": {"r²SCAN+rVV10": 0.67, "rev-vdW-DF2": 0.67, "optB88-vdW": 0.64, "spread": "0.03 eV (4%)"}, "top_eV": {"r²SCAN+rVV10": -4.2, "rev-vdW-DF2": -3.48, "optB88-vdW": -3.71, "spread": "0.72 eV (17%)"}, "reaction_energy_eV": {"r²SCAN+rVV10": -4.33, "rev-vdW-DF2": -3.59, "optB88-vdW": -3.83, "spread": "0.74 eV (17%)"}, "vibrations": "calculated", "log10_prefactor_per_second_at_400_C": 12.6, "notes_on_the_results": {"doubts": ["By r²SCAN+rVV10 at 400 °C its product mostly falls back, so its rate rests on the assumed further step, and would be higher if that is quicker."]}}, "log10_rate_of_the_fastest_reaction_per_site_per_second": {"r²SCAN+rVV10": [-4.6, -3.5, -2.7], "rev-vdW-DF2": [-4.9, -3.7, -2.9], "optB88-vdW": [-4.5, -3.4, -2.7], "spread": [0.4, 0.3, 0.2]}}, "SiO₂": {"cell": "1.45 nm², 101 atoms before the gas, 1×1 k-points and 540 eV", "whole_molecule": {"held_by": "2 hydrogen bonds between its O and the face's H", "shortest_distances_Å": {"its O to the face's H": 1.87}, "bader_charge_of_the_bound_molecule_e": 0.04, "binding_energy_eV": {"r²SCAN+rVV10": -0.89, "rev-vdW-DF2": -0.82, "optB88-vdW": -1.07, "HSE06-D3(BJ)": -1.15, "ωB97M-V": -0.86, "spread": "0.33 eV (37%)"}, "vibrations": "calculated", "desorption": {"log10_prefactor_per_second_at_400_C": 17.6, "log10_rate_constant_per_second": {"r²SCAN+rVV10": [10.3, 11.9, 12.9], "rev-vdW-DF2": [10.9, 12.4, "at once"], "optB88-vdW": [8.6, 10.6, 11.8], "HSE06-D3(BJ)": [7.8, 10.0, 11.4], "ωB97M-V": [10.6, 12.1, 13.1], "spread": [3.1, 2.4, null]}}}, "fastest_reaction_by_r²SCAN+rVV10_at_400_C": {"equation": "O–H* + MoO₂Br₂ → O–MoO₂Br* + HBr", "sort": "exchange of its Br with the face's O–H", "lengths_at_its_top_Å": {"O–H, parting": 1.15, "H–Br, forming": 1.75, "Mo–O, forming": 2.05}, "barrier_eV": {"r²SCAN+rVV10": 0.84, "rev-vdW-DF2": 0.97, "optB88-vdW": 1.07, "HSE06-D3(BJ)": 1.09, "ωB97M-V": 0.87, "spread": "0.25 eV (30%)"}, "top_eV": {"r²SCAN+rVV10": -0.05, "rev-vdW-DF2": 0.15, "optB88-vdW": 0.01, "HSE06-D3(BJ)": -0.06, "ωB97M-V": 0.01, "spread": "0.21 eV"}, "reaction_energy_with_the_by_product_in_the_gas_eV": {"r²SCAN+rVV10": 0.16, "rev-vdW-DF2": 0.26, "optB88-vdW": 0.13, "HSE06-D3(BJ)": 0.12, "ωB97M-V": 0.05, "spread": "0.21 eV (131%)"}, "desorption_barrier_of_the_by_product_eV": {"r²SCAN+rVV10": 0.38, "rev-vdW-DF2": 0.34, "optB88-vdW": 0.39, "HSE06-D3(BJ)": 0.4, "ωB97M-V": 0.32, "spread": "0.08 eV (21%)"}, "vibrations": "calculated", "log10_prefactor_per_second_at_400_C": 12.6}, "log10_rate_of_the_fastest_reaction_per_site_per_second": {"r²SCAN+rVV10": [-0.5, -0.7, -0.7], "rev-vdW-DF2": [-2.4, -2.1, -1.9], "optB88-vdW": [-1.0, -1.1, -1.0], "HSE06-D3(BJ)": [-0.4, -0.6, -0.7], "ωB97M-V": [-1.1, -1.1, -1.1], "spread": [2.0, 1.5, 1.2]}, "other_reactions": [{"equation": "O–H* + MoO₂Br₂ → O–MoOBr₂(OH)*", "r²SCAN+rVV10": {"top_eV": -0.3, "reaction_energy_eV": -0.39}, "notes_on_the_results": {"doubts": ["At 400 °C its product mostly falls back."]}}]}}, "inhibitor_on_the_clean_surfaces": {"TiN(100)": {"cell": "1.16 nm², 104 atoms before the gas, 3×3 k-points and 510 eV", "whole_molecule": {"held_by": "1 bond between its N and the face's Ti", "shortest_distances_Å": {"its N to the face's Ti": 2.53}, "its_most_stretched_bond": "Si–N, by 3%", "bader_charge_of_the_bound_molecule_e": -0.07, "binding_energy_eV": {"r²SCAN+rVV10": -1.21, "rev-vdW-DF2": -0.98, "optB88-vdW": -1.16, "spread": "0.23 eV (19%)"}, "vibrations": "calculated", "desorption": {"log10_prefactor_per_second_at_400_C": 19.1, "log10_rate_constant_per_second": {"r²SCAN+rVV10": [8.7, 11.0, 12.5], "rev-vdW-DF2": [10.9, 12.7, "at once"], "optB88-vdW": [9.2, 11.4, 12.8], "spread": [2.2, 1.7, null]}}}, "fastest_reaction_by_r²SCAN+rVV10_at_400_C": {"equation": "SiMe₃(NMe₂) → C₅H₁₄NSi* + H*, by C–H scission, on the face's metal atoms", "doubts": ["Some of these results are doubtful; see the notes after them."], "sort": "scission of one of its C–H bonds on the face's metal atoms", "lengths_at_its_top_Å": {"C–H, parting": 1.67}, "bader_charge_of_the_gas's_atoms_at_its_end_e": -1.1, "barrier_eV": {"r²SCAN+rVV10": 1.55, "rev-vdW-DF2": 1.55, "optB88-vdW": 1.56, "spread": "0.01 eV (1%)"}, "top_eV": {"r²SCAN+rVV10": 0.33, "rev-vdW-DF2": 0.57, "optB88-vdW": 0.41, "spread": "0.24 eV (73%)"}, "vibrations": "calculated", "log10_prefactor_per_second_at_400_C": 12.4, "notes_on_the_results": {"doubts": ["By r²SCAN+rVV10 at 400 °C its H could return within a second, so its rate holds only if that H is carried off."]}}, "log10_rate_of_the_fastest_reaction_per_site_per_second": {"r²SCAN+rVV10": [-4.5, -3.9, -3.4], "rev-vdW-DF2": [-6.7, -5.6, -4.9], "optB88-vdW": [-5.1, -4.4, -3.9], "spread": [2.2, 1.7, 1.5]}, "other_reactions": [{"equation": "SiMe₃(NMe₂) → C₅H₁₄NSi* + H*, by C–H scission, with the H going to the face's N", "r²SCAN+rVV10": {"top_eV": -0.11}, "notes_on_the_results": {"doubts": ["At 400 °C its product mostly falls back."]}}, {"equation": "SiMe₃(NMe₂) → SiMe₃* + NMe₂*", "r²SCAN+rVV10": {"top_eV": 0.04}, "notes_on_the_results": {"doubts": ["At 400 °C its product mostly falls back."]}}]}, "SiO₂": {"cell": "1.45 nm², 101 atoms before the gas, 1×1 k-points and 540 eV", "whole_molecule": {"held_by": "1 hydrogen bond between its N and the face's H", "shortest_distances_Å": {"its N to the face's H": 1.61}, "its_most_stretched_bond": "Si–N, by 3%", "bader_charge_of_the_bound_molecule_e": 0.12, "binding_energy_eV": {"r²SCAN+rVV10": -1.08, "rev-vdW-DF2": -1.06, "optB88-vdW": -1.3, "HSE06-D3(BJ)": -1.18, "ωB97M-V": -1.06, "spread": "0.24 eV (22%)"}, "vibrations": "calculated", "desorption": {"log10_prefactor_per_second_at_400_C": 18.2, "log10_rate_constant_per_second": {"r²SCAN+rVV10": [8.8, 10.9, 12.2], "rev-vdW-DF2": [9.0, 11.1, 12.4], "optB88-vdW": [6.7, 9.3, 10.9], "HSE06-D3(BJ)": [7.9, 10.2, 11.7], "ωB97M-V": [9.1, 11.1, 12.4], "spread": [2.4, 1.8, 1.5]}}}, "fastest_reaction_by_r²SCAN+rVV10_at_400_C": {"equation": "O–H* + SiMe₃(NMe₂) → O–SiMe₃* + HNMe₂", "doubts": ["Some of these results are doubtful; see the notes after them."], "sort": "exchange of its NMe₂ with the face's O–H", "lengths_at_its_top_Å": {"O–H, parting": 2.16, "H–N, forming": 1.02, "Si–O, forming": 1.93}, "barrier_eV": {"r²SCAN+rVV10": 0.45, "rev-vdW-DF2": 0.48, "optB88-vdW": 0.43, "HSE06-D3(BJ)": 0.54, "ωB97M-V": 0.38, "spread": "0.16 eV (36%)"}, "top_eV": {"r²SCAN+rVV10": -0.64, "rev-vdW-DF2": -0.59, "optB88-vdW": -0.87, "HSE06-D3(BJ)": -0.64, "ωB97M-V": -0.68, "spread": "0.28 eV (44%)"}, "reaction_energy_with_the_by_product_in_the_gas_eV": {"r²SCAN+rVV10": -0.99, "rev-vdW-DF2": -0.92, "optB88-vdW": -1.02, "HSE06-D3(BJ)": -1.01, "ωB97M-V": -1.0, "spread": "0.10 eV (10%)"}, "desorption_barrier_of_the_by_product_eV": {"r²SCAN+rVV10": 0.51, "rev-vdW-DF2": 0.47, "optB88-vdW": 0.66, "HSE06-D3(BJ)": 0.54, "ωB97M-V": 0.54, "spread": "0.19 eV (37%)"}, "vibrations": "calculated", "log10_prefactor_per_second_at_400_C": 12.1, "notes_on_the_results": {"doubts": ["An approximate top stands in for its transition state, so its rate is rough.", "Its top is a saddle that a separate search of ours found, and wasn't converged again here."]}}, "log10_rate_of_the_fastest_reaction_per_site_per_second": {"r²SCAN+rVV10": [3.3, 2.4, 1.7], "rev-vdW-DF2": [2.8, 2.0, 1.4], "optB88-vdW": [5.1, 4.1, 3.2], "HSE06-D3(BJ)": [3.3, 2.3, 1.7], "ωB97M-V": [3.7, 2.6, 2.0], "spread": [2.3, 2.1, 1.8]}}}, "inhibitor_layers": {"TiN(100)": {"form": "a layer of SiC₅H₁₄N from SiMe₃(NMe₂), held by C–Ti and N–Ti bonds (SiMe₃(NMe₂) → SiC₅H₁₄N* + ½ H₂)", "doubts": ["Some of these results are doubtful; see the notes after them."], "molecules_in_the_cell": 4, "molecules_per_nm2": 2.2, "height_Å": 5.5, "bonds_to_the_face": {"C–Ti": {"for_each_molecule": 1.0, "mean_Å": 2.22}, "N–Ti": {"for_each_molecule": 1.0, "mean_Å": 2.41}}, "share_of_the_face_hidden_from_above": 0.92, "widest_opening_from_above_Å": 1.5, "widest_opening_with_one_missing_Å": 5.3, "energy_of_adding_the_first_eV": {"r²SCAN+rVV10": -0.99, "rev-vdW-DF2": -0.67, "optB88-vdW": -0.88, "spread": "0.32 eV (32%)"}, "notes_on_the_results": {"doubts": ["By r²SCAN+rVV10 this form wouldn't be taken up in 100 s at 100 Pa and then stay for a second, between 100 and 300 °C, so the layer may not form.", "The program warned of the cell with 1 molecule (density in vacuum).", "The program warned of the cell with 2 molecules (density in vacuum).", "The program warned of the cell with 3 molecules (density in vacuum).", "The program warned of the cell with 4 molecules (density in vacuum).", "The program warned of the cell with 5 molecules (density in vacuum).", "The program warned of the layer with a hole (density in vacuum)."]}}, "SiO₂": {"form": "a layer of SiC₃H₉ from SiMe₃(NMe₂), held by Si–O bonds, in place of some of the face's H (SiMe₃(NMe₂) + H* → SiC₃H₉* + C₂H₇N)", "molecules_in_the_cell": 4, "molecules_per_nm2": 2.8, "height_Å": 3.1, "bonds_to_the_face": {"Si–O": {"for_each_molecule": 1.0, "mean_Å": 1.67}}, "share_of_the_face_hidden_from_above": 0.79, "widest_opening_from_above_Å": 3.2, "widest_opening_with_one_missing_Å": 5.1, "face's_protons_left_in_the_cell": {"O–H": 2}, "energy_of_adding_the_first_eV": {"r²SCAN+rVV10": -1.06, "rev-vdW-DF2": -0.97, "optB88-vdW": -1.11, "HSE06-D3(BJ)": -1.12, "ωB97M-V": -1.06, "spread": "0.15 eV (14%)"}, "loss_by_heat": {"equation": "C₃H₉OSi* + H* → C₃H₁₀OSi", "doubts": ["Some of these results are doubtful; see the notes after them."], "top_eV": {"r²SCAN+rVV10": 1.49, "rev-vdW-DF2": 1.39, "optB88-vdW": 1.46, "HSE06-D3(BJ)": 1.59, "ωB97M-V": 1.52, "spread": "0.20 eV (13%)"}, "reaction_energy_with_the_by_product_in_the_gas_eV": {"r²SCAN+rVV10": 2.16, "rev-vdW-DF2": 1.95, "optB88-vdW": 2.21, "HSE06-D3(BJ)": 2.31, "ωB97M-V": 2.17, "spread": "0.36 eV (17%)"}, "vibrations": "calculated and estimated", "log10_rate_per_molecule_per_second": {"r²SCAN+rVV10": [-1.4, 2.0, 4.1], "rev-vdW-DF2": [-0.4, 2.7, 4.7], "optB88-vdW": [-1.5, 2.2, 4.3], "HSE06-D3(BJ)": [-2.5, 1.3, 3.5], "ωB97M-V": [-1.7, 1.8, 3.9], "spread": [2.1, 1.4, 1.2]}, "notes_on_the_results": {"doubts": ["Its top has no imaginary vibration among the atoms that were moved, so it's very flat, or needs more of the face to move.", "A path with a saddle 0.28 eV lower was passed over, for its poorer product or its other stages.", "The step C₃H₉OSi* + H* → C₃H₁₀OSi uses up a cell's 2 remaining acidic H, so by itself it can take at most 2 of its 4 molecules, and only thins the layer.", "The layer is crowded, in that its weakest molecule gains 0.4 eV less than a lone one in r²SCAN+rVV10. Any one molecule's loss can relieve that, so a fast loss may only thin the layer."]}}, "loss_by_H₂": {"equation": "C₃H₉Si* + H₂ → C₃H₁₀Si + H*", "doubts": ["Some of these results are doubtful; see the notes after them."], "top_eV": {"r²SCAN+rVV10": 2.46, "rev-vdW-DF2": 2.38, "optB88-vdW": 2.44, "HSE06-D3(BJ)": 2.45, "ωB97M-V": 2.59, "spread": "0.21 eV (9%)"}, "reaction_energy_with_the_by_product_in_the_gas_eV": {"rev-vdW-DF2": 1.13, "optB88-vdW": 1.4, "HSE06-D3(BJ)": 1.21, "ωB97M-V": 1.29}, "vibrations": "calculated", "log10_rate_per_molecule_per_second": {"rev-vdW-DF2": [-19.4, -14.2, -10.9], "optB88-vdW": [-20.0, -14.7, -11.3], "HSE06-D3(BJ)": [-14.7, -11.3], "ωB97M-V": [-21.4, -15.8, -12.2]}, "notes_on_the_results": {"doubts": ["The layer is crowded, in that its weakest molecule gains 0.4 eV less than a lone one in r²SCAN+rVV10. Any one molecule's loss can relieve that, so a fast loss may only thin the layer."]}}}}, "precursor_on_a_full_layer": {"TiN(100)": "It wasn't calculated, since this layer isn't shown to stay at any of these temperatures, by any of the methods.", "SiO₂": {"note": "These take the layer as given, though r²SCAN+rVV10 doesn't show it to stay at 400 or 550 °C.", "cell": "1.45 nm², with 149 atoms in the slab and its layer, 1×1 k-points and a cutoff of 540 eV", "not_searched": ["The clean face's reaction O–H* + MoO₂Br₂ → O–MoOBr₂(OH)* wasn't searched here."], "whole_molecule": {"held_by": "no bond or hydrogen bond, going by distances", "shortest_distances_Å": {"its Mo to an inhibitor's H": 3.23}, "height_of_its_Mo_above_the_undisturbed_layer's_highest_heavy_atom_Å": 0.7, "bader_charge_of_the_bound_molecule_e": -0.01, "binding_energy_eV": {"r²SCAN+rVV10": -0.46, "rev-vdW-DF2": -0.37, "optB88-vdW": -0.59, "HSE06-D3(BJ)": -0.64, "ωB97M-V": -0.51, "spread": "0.27 eV (59%)"}, "vibrations": "estimated", "desorption": {"log10_rate_constant_per_second": {"r²SCAN+rVV10": ["at once", "at once", "at once"], "rev-vdW-DF2": ["at once", "at once", "at once"], "optB88-vdW": [12.7, "at once", "at once"], "HSE06-D3(BJ)": [12.2, "at once", "at once"], "ωB97M-V": ["at once", "at once", "at once"]}}}, "fastest_reaction_by_r²SCAN+rVV10_at_400_C": {"equation": "O–H* + MoO₂Br₂ → O–MoO₂Br* + HBr", "sort": "exchange of its Br with the face's O–H", "lengths_at_its_top_Å": {"O–H, parting": 1.26, "H–Br, forming": 1.64, "Mo–O, forming": 1.99}, "barrier_eV": {"r²SCAN+rVV10": 1.32, "rev-vdW-DF2": 1.51, "optB88-vdW": 1.43, "HSE06-D3(BJ)": 1.41, "ωB97M-V": 1.3, "spread": "0.21 eV (16%)"}, "top_eV": {"r²SCAN+rVV10": 0.85, "rev-vdW-DF2": 1.14, "optB88-vdW": 0.84, "HSE06-D3(BJ)": 0.77, "ωB97M-V": 0.79, "spread": "0.37 eV (44%)"}, "reaction_energy_with_the_by_product_in_the_gas_eV": {"r²SCAN+rVV10": 0.4, "rev-vdW-DF2": 0.62, "optB88-vdW": 0.39, "HSE06-D3(BJ)": 0.3, "ωB97M-V": 0.22, "spread": "0.40 eV (100%)"}, "desorption_barrier_of_the_by_product_eV": {"r²SCAN+rVV10": 0.26, "rev-vdW-DF2": 0.25, "optB88-vdW": 0.32, "HSE06-D3(BJ)": 0.31, "ωB97M-V": 0.26, "spread": "0.07 eV (27%)"}, "vibrations": "calculated and from the clean face and estimated", "log10_prefactor_per_second_at_400_C": 11.9}, "log10_rate_of_the_fastest_reaction_per_site_per_second": {"r²SCAN+rVV10": [-9.1, -7.4, -6.2], "rev-vdW-DF2": [-11.9, -9.5, -8.0], "optB88-vdW": [-9.0, -7.3, -6.2], "HSE06-D3(BJ)": [-8.3, -6.8, -5.7], "ωB97M-V": [-8.5, -6.9, -5.8], "spread": [3.6, 2.7, 2.3]}, "other_reactions": [{"equation": "O–[C₃H₉Si]* + MoO₂Br₂ → O–MoOBr₂(O[C₃H₉Si])*, where the inhibitor's group is in square brackets", "r²SCAN+rVV10": {"top_eV": 1.12, "reaction_energy_eV": -0.31}, "notes_on_the_results": {"doubts": ["At 400 °C its product mostly falls back."]}}]}}, "precursor_on_a_layer_with_one_molecule_missing": {"TiN(100)": "It wasn't calculated, since this layer isn't shown to stay at any of these temperatures, by any of the methods.", "SiO₂": {"note": "These take the layer as given, though r²SCAN+rVV10 doesn't show it to stay at 400 or 550 °C.", "cell": "1.45 nm², with 137 atoms in the slab and its layer, 1×1 k-points and a cutoff of 540 eV", "not_searched": ["The clean face's reaction O–H* + MoO₂Br₂ → O–MoOBr₂(OH)* wasn't searched here."], "whole_molecule": {"held_by": "no bond or hydrogen bond, going by distances", "shortest_distances_Å": {"its O to the face's Si": 3.19}, "height_of_its_Mo_above_the_undisturbed_layer's_highest_heavy_atom_Å": 0.1, "bader_charge_of_the_bound_molecule_e": 0.0, "binding_energy_eV": {"r²SCAN+rVV10": -0.55, "rev-vdW-DF2": -0.47, "optB88-vdW": -0.69, "HSE06-D3(BJ)": -0.72, "ωB97M-V": -0.57, "spread": "0.25 eV (45%)"}, "vibrations": "estimated", "desorption": {"log10_rate_constant_per_second": {"r²SCAN+rVV10": ["at once", "at once", "at once"], "rev-vdW-DF2": ["at once", "at once", "at once"], "optB88-vdW": [11.7, 12.9, "at once"], "HSE06-D3(BJ)": [11.4, 12.7, "at once"], "ωB97M-V": [12.8, "at once", "at once"]}}}, "fastest_reaction_by_r²SCAN+rVV10_at_400_C": {"equation": "O–H* + MoO₂Br₂ → O–MoO₂Br* + HBr", "sort": "exchange of its Br with the face's O–H", "lengths_at_its_top_Å": {"O–H, parting": 1.3, "H–Br, forming": 1.63, "Mo–O, forming": 2.04}, "barrier_eV": {"r²SCAN+rVV10": 0.8, "rev-vdW-DF2": 0.86, "optB88-vdW": 0.86, "HSE06-D3(BJ)": 0.91, "ωB97M-V": 0.9, "spread": "0.11 eV (14%)"}, "top_eV": {"r²SCAN+rVV10": 0.26, "rev-vdW-DF2": 0.38, "optB88-vdW": 0.17, "HSE06-D3(BJ)": 0.19, "ωB97M-V": 0.33, "spread": "0.21 eV (81%)"}, "reaction_energy_with_the_by_product_in_the_gas_eV": {"r²SCAN+rVV10": 0.21, "rev-vdW-DF2": 0.26, "optB88-vdW": 0.09, "HSE06-D3(BJ)": 0.1, "ωB97M-V": 0.12, "spread": "0.17 eV (81%)"}, "desorption_barrier_of_the_by_product_eV": {"r²SCAN+rVV10": 0.4, "rev-vdW-DF2": 0.33, "optB88-vdW": 0.41, "HSE06-D3(BJ)": 0.41, "ωB97M-V": 0.35, "spread": "0.08 eV (20%)"}, "vibrations": "calculated and from the clean face and estimated", "log10_prefactor_per_second_at_400_C": 12.7}, "log10_rate_of_the_fastest_reaction_per_site_per_second": {"r²SCAN+rVV10": [-2.6, -2.2, -1.8], "rev-vdW-DF2": [-3.9, -3.1, -2.6], "optB88-vdW": [-1.7, -1.5, -1.3], "HSE06-D3(BJ)": [-2.0, -1.7, -1.4], "ωB97M-V": [-3.3, -2.7, -2.3], "spread": [2.2, 1.6, 1.3]}, "other_reactions": [{"equation": "O–[C₃H₉Si]* + MoO₂Br₂ → O–MoO₂Br* + [C₃H₉Si]Br, where the inhibitor's group is in square brackets", "r²SCAN+rVV10": {"top_eV": 1.06, "reaction_energy_with_the_by_product_in_the_gas_eV": 0.32}}]}}, "comparison": {"about": "These are calculated steps on ideal slabs, and no forecast of whether or where a film grows, even where the methods agree. A rule that we built on such steps called 22 of 50 published cases of selective deposition rightly (44%), where always saying “no selectivity” gets 25. What follows comes from the same states as the rates above. The precursor's uptake is how often an empty site gains it for at least a second. Where the bound molecule stays that long, every collision is assumed to count, less any that a calculated saddle before that state turns back. Otherwise it's the collisions times the chance of its likeliest reaction that leaves its central atom there. It has a range where a product can fall back or carry that atom off, or where the whole molecule, if it ignored its neighbours, would fill most sites but leaves within a second, as the further step that uses that state up takes a second or no time. Where r²SCAN+rVV10 has a by-product leave within that second, its calculated exit is the further step, and gives no range. By our own criterion the inhibitor stays where a lone molecule takes the layer's form within 100 s at 100 Pa, and then can't return to the gas within a second. A form that loses an H to a metal, or an acidic one to a bare metallic nitride's N or a metal's adsorbed O (whose hop to the metal is assumed), stays instead unless it's over 0.2 eV uphill in free energy, with that H adsorbed or gone as H₂ at 0.1 Pa, and always where we lack the H's energy. The layer is then taken to be complete, unless heat removes one of its molecules, or takes one over the top of a scission on a metal (other than a β hydrogen's), within a second, which may only thin it, and the precursor then has no rate. Nor has it where a form that wouldn't last crosses such a top, or loses one of two fragments other than H, sooner than it returns to the gas. Otherwise, where no form stays the surface is taken to be clean, though a few molecules may still break there, and where only another form does, whose layer wasn't calculated, the precursor has no rate. A layer is full by our own cut-off on what a further molecule gains, and a missing molecule's site is as it was before the inhibitor came. Further bonds, cross-links and reactions of a molecule's leftover ligands are left out, and only a few sorts of loss were searched. A form that has given off a by-product is assumed not to return, though on a hydroxylated oxide it might, by taking a neighbouring OH's proton.", "the_inhibitor's_fate": {"TiN(100)": {"r²SCAN+rVV10": ["reacts too slowly to stay", "reacts too slowly to stay", "reacts too slowly to stay"], "rev-vdW-DF2": ["reacts too slowly to stay", "doesn't stay", "doesn't stay"], "optB88-vdW": ["reacts too slowly to stay", "reacts too slowly to stay", "doesn't stay"]}, "SiO₂": {"r²SCAN+rVV10": ["stays", "is thinned by heat", "is thinned by heat"], "rev-vdW-DF2": ["stays", "is thinned by heat", "is thinned by heat"], "optB88-vdW": ["stays", "is thinned by heat", "is thinned by heat"], "HSE06-D3(BJ)": ["stays", "is thinned by heat", "is thinned by heat"], "ωB97M-V": ["stays", "is thinned by heat", "is thinned by heat"]}}, "log10_of_the_precursor's_uptake_on_TiN(100)_over_that_on_SiO₂": {"without the inhibitor": {"r²SCAN+rVV10": ["2.2 to 4.6", "2.8 to 4.7", "3.2 to 4.7"], "rev-vdW-DF2": ["3.4 to 6.5", "3.8 to 6.2", "4.0 to 6.0"], "optB88-vdW": ["2.3 to 5.2", "2.9 to 5.1", "3.2 to 5.1"], "spread": [1.9, 1.5, 1.3]}}, "at_400_C": {"the inhibitor": "By r²SCAN+rVV10, on TiN(100) the inhibitor reacts too slowly to stay, and on SiO₂ it is thinned by heat. On TiN(100) the inhibitor would react in about 10^3.9 s, so a longer dose or a slightly lower barrier would leave some of it. On SiO₂ the inhibitor's own barrier is rough, as its top is no saddle. On SiO₂ heat removes a better-held molecule of the layer in very roughly 10^-2 s (C₃H₉OSi* + H* → C₃H₁₀OSi, +2.2 eV), but that uses up the acidic H, and so only thins it. What that leaves can differ from the calculated gap.", "without the inhibitor": "By r²SCAN+rVV10, on TiN(100) the precursor binds by 4.9 eV and stays, and is assumed to be taken up at every collision, which is an upper limit, as any barrier on its way in is left out. On SiO₂ the precursor is taken up by reacting (O–H* + MoO₂Br₂ → O–MoO₂Br* + HBr), at about 10^-1 s⁻¹, or at about 10^1 s⁻¹ if the product of another path (O–H* + MoO₂Br₂ → O–MoOBr₂(OH)*), which can fall back, is used up at once. Its calculated uptake is at least tenfold faster on TiN(100) by all 3 methods."}}}